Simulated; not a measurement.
{"formula": "Cu3TaS4", "space_group": "P-43m", "property": "point defect", "of": {"defect": "Mg on Cu's site"}, "method": {"name": "HSE06 supercell at one k-point, with the atoms held where r²SCAN left them after a search in PBEsol, and corrected for its size", "program": "VASP 6.6.1, with our DFT code for the band gap and the permittivities, and pydefect 0.10.1 for the correction"}, "notes": ["Charges from +1 to −1 were calculated, in a supercell of 48 atoms whose images lie 9.5 Å apart. There, at one mean-value k-point, away from Γ, VASP relaxed eight defect structures with PBEsol, and then, with r²SCAN, the best at each charge that the defect held. A relaxation stops, often at its first step in the second functional, once it is predicted to gain under 4 meV more in the first or 8 meV in the second, and that gain is counted. One that runs out of steps may have up to 50 meV left. The size correction (after Kumagai and Oba) uses a static permittivity of 6.1.", "Only the nearest neighbours are listed, so longer bonds may be left out.", "The remaining notes are on the crystal's structure and ground state.", "r²SCAN puts Cu's and Ag's filled d levels too high, so such a compound's gap is typically 0.6 to 1.1 eV too narrow, and can close."], "caution": "Some of these results are doubtful; see the notes after them.", "values": {"host_band_gap_eV": 2.92, "stable_charges": [1, 0], "further_charges_may_be_stable": true, "transition_levels": [{"charges": "+1/0", "above_valence_band_eV": 2.22, "below_conduction_band_eV": 0.7}]}, "structure": {"cell": {"a": 5.493}, "sites": [["Cu", "3c", 0, 0.5, 0.5], ["Ta", "1b", 0.5, 0.5, 0.5], ["S", "4e", 0.2576, 0.2576, 0.2576]], "relaxed_in": "r²SCAN", "starting_structure": "a calculated one from the Materials Project"}, "ground_state": {"method": "r²SCAN", "program": "our DFT code", "energy_above_hull_meV_per_atom": 0, "magnetic_order": "none"}, "notes_on_the_results": {"notes": ["VASP then ran HSE06 on four of the defect's structures and on the perfect cell, with the atoms held. Those are the states that were stable in r²SCAN or might become so, and the hybrid hasn't tested any other charge. The valence-band top is the perfect cell's highest level, moved by r²SCAN's step from its k-point to the true top, and the gap of 2.9 eV is HSE06's by our DFT code. These values leave out spin–orbit coupling, which narrows the ground state's gap by 0.05 eV.", "As the Fermi level rises through the gap, the defect's charge goes from +1 to 0. (+1/0) lies 2.22 eV above the valence-band top and 0.70 eV below the conduction-band bottom. No negative state was found to be stable in the gap (but no starting structure put a second electron into the first one's distortion).", "Counting from the valence-band top, the study from r²SCAN's energies, in the same gap, has (+1/0) at 2.06 eV. That study's energy at a charge of 0 isn't plain r²SCAN's, whose self-interaction tends to spread a carrier. The trapped electron's energy is taken from its orbital, as calculated in the same structure without that carrier. Not all of that study's levels are settled.", "At a charge of +1, it has 4 S at 2.46 Å and 2 Ta at 2.93 Å, where Cu had 4 S at 2.36 Å and 2 Ta at 2.75 Å. At a charge of 0, with one unpaired electron and 74% of the atoms' spin on one Ta, it has 4 S at 2.43 to 2.50 Å and 2 Ta at 2.85 to 2.97 Å, where Cu had 4 S at 2.36 Å and 2 Ta at 2.75 Å.", "With self-interaction taken out, the study in r²SCAN traps an electron 0.86 eV from the conduction-band bottom, at a charge of 0. Methods can differ by half an eV or more on such a carrier, even on one structure.", "At a charge of −1 the extra electrons spread widely from each of the search's usual starting structures that settled in PBEsol, whose conduction band lies too low. So three distorted starting structures were relaxed again at a k-point where that band lies 0.25 eV higher. None gave a settled structure with those electrons localised in the gap. A DX centre isn't ruled out.", "HSE06 often makes so wide a gap too narrow, by a few tenths of an eV or, in the widest, by over 2 eV, so levels may lie further from one edge or both than is given, and one just inside the true gap may be missed."], "on_the_method": {"known_error": "Twenty donors' levels were 0.13 eV from measured ones on average, but the eight deeper than 0.1 eV were 0.3 off and the worst 1.2."}}, "run_times": {"this_property": ["Our DFT code, r²SCAN single point (8 atoms, 54 k-points): 5 s on 4 vCPUs (AMD EPYC 9R45).", "Our DFT code, HSE06 single point with band energies (8 atoms, 54 k-points, bands at 4 k-points): 18 s on 16 vCPUs (AMD EPYC).", "Our DFT code, r²SCAN single point with band energies (8 atoms, 108 k-points, bands at 4 k-points): 3 s on 4 vCPUs (AMD EPYC).", "Our DFT code, r²SCAN DFPT Γ-point phonons, permittivity and Born charges with their ground state (8 atoms, 5×5×5 k-mesh, further k-points of its own for the field's response): 19 s on 16 vCPUs (AMD EPYC).", "pydefect, finite-size charge corrections, 16 runs: 2 to 3 s each on 4 vCPUs, summing to 34 s.", "Its runs, timed or not, include those on the perfect crystal, and the semilocal search for the defect's structures."]}}